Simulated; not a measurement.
{"formula": "Ta2Ni2Pt", "space_group": "P4/mbm", "property": "orbital make-up of the electronic states", "method": {"name": "r²SCAN, with Löwdin's projections of the states", "program": "our DFT code", "known_error": "In our tests on 61 crystals, our DFT code and VASP agreed within 0.05 eV on a centre and 1 point on a share nine times in ten, but another choice of orbitals often changes a share by 10 to 60% of itself, and typically moves a centre by 0.1 eV, or by 0.3 for an early metal's d and 0.7 for a metal's p."}, "notes": ["Our DFT code projects the states on free atoms' orbitals, made orthogonal by Löwdin's method, and our own script averages over energy, so counts and shares are approximate.", "A shell's centre is the mean energy of the middle 80% of its filled states, over all its element's atoms, and its marks are the means around their 10% and 90% points. Its count includes its share of the bonds, so a formally empty shell has one too.", "Energies are from the Fermi level, and states are counted down to −12 eV, or −17 for Ta 5d. A shell may have gaps between its marks, so its centre is a mean and needn't be a level. Weight in a distant band can pull a mark far out, and the centre too.", "Densities of states are of both spins, and are converged to about 5%, except beside narrow peaks and in dips. Those at the Fermi level are averaged over about 0.1 eV, so beside a steep edge they take in its tail.", "The rest of the states lies in shells that aren't named, such as most elements' outer s, or in no orbital, as between the atoms. Most metals' empty p shells aren't projected on, so their neighbours' counts and shares take in part of that weight.", "These states are calculated without spin–orbit coupling, which would split Pt 5d and Ta 5d."], "structure": {"cell": {"a": 6.627, "c": 3.246}, "sites": [["Ta", "4g", 0.1738, 0.6738, 0], ["Ni", "4h", 0.3737, 0.8737, 0.5], ["Pt", "2b", 0, 0, 0.5]], "relaxed_in": "r²SCAN", "starting_structure": "a calculated one from the Alexandria database"}, "values": {"filled_shells": {"Ta 5d": {"electrons_per_atom": 4.0, "centre_eV": -3.18, "lower_mark_eV": -5.8, "upper_mark_eV": -0.6}, "Ni 3d": {"electrons_per_atom": 8.7, "centre_eV": -2.86, "lower_mark_eV": -4.6, "upper_mark_eV": -1.4}, "Pt 5d": {"electrons_per_atom": 8.8, "centre_eV": -4.2, "lower_mark_eV": -5.8, "upper_mark_eV": -1.9}}, "states_at_the_fermi_level_per_eV_per_atom": 0.58, "mean_states_per_eV_per_atom_in_ranges_from_the_fermi_level": {"−1.5 to 0 eV": 0.76, "−0.3 to 0 eV": 0.52, "0 to 0.3 eV": 0.64, "0 to 1.5 eV": 0.66}, "shares_at_the_fermi_level_percent": {"Ta 5d": 48, "Ni 3d": 25, "Pt 5d": 8, "the rest": 19}, "states_at_the_fermi_level_per_eV_per_atom_of_its_element": {"Ta 5d": 0.7, "Ni 3d": 0.36, "Pt 5d": 0.22}}, "ground_state": {"method": "r²SCAN", "program": "our DFT code", "energy_above_hull_meV_per_atom": 23, "magnetic_order": "none"}, "notes_on_the_results": {"notes": ["Within 1.5 eV of the Fermi level the density of states, per eV and atom and averaged over about 0.1 eV, is highest (1.24) at −1.15 eV. It stays above half of that from −1.63 to −0.63 eV, which reaches beyond those 1.5 eV. Within 1.5 eV of the Fermi level it is lowest (0.26) at +1.25 eV."]}, "run_times": {"this_property": ["Our DFT code, r²SCAN single point with density of states (10 atoms, 396 k-points, 2,000-point k-mesh for the density of states): 21 s on 16 vCPUs (AMD EPYC)."]}}